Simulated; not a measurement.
{"formula": "Cr2WO6", "space_group": "P4_2/mnm", "property": "orbital make-up of the electronic states", "method": {"name": "r²SCAN+U (U = 1 eV on Cr and 3 eV on W), with Löwdin's projections of the states", "program": "our DFT code", "known_error": "In our tests on eleven compounds of Cr to Ni, VASP's U, which acts on other orbitals than our DFT code's, gave the d states 1 to 9 points more of the valence edge, in one made the lowest empty state another band's, and moved the d states' centre up by up to 0.4 eV and the anion's p down by up to 0.6 in the five where those were compared, while another choice of orbitals often changes a share by 10 to 60% of itself."}, "notes": ["Our DFT code projects the states on free atoms' orbitals, made orthogonal by Löwdin's method, and our own script averages over energy, so counts and shares are approximate.", "A shell's centre is the mean energy of the middle 80% of its filled states, over all its element's atoms, and its marks are the means around their 10% and 90% points. Its count includes its share of the bonds, so a formally empty shell has one too.", "What a shell has below the lowest energy that is counted, as in the 2s bands of N, O and F, is left out, so its count can be short.", "Energies are from the valence-band top, and states are counted down to −12 eV. A shell may have gaps between its marks, so its centre is a mean and needn't be a level. Weight in a distant band can pull a mark far out, and the centre too.", "The U lowers the filled states of the shell that it acts on and raises the empty ones, so these figures depend on its size.", "The shares of the highest filled and the lowest empty state are means over any states that are degenerate with them. Those within 0.3 eV can differ, since a flatter band nearby can outweigh that state.", "The rest of the states lies in shells that aren't named, such as most elements' outer s, or in no orbital, as between the atoms. Most metals' empty p shells aren't projected on, so their neighbours' counts and shares take in part of that weight.", "These states are calculated without spin–orbit coupling, which would split W 5d.", "The remaining notes are on the crystal's structure and ground state.", "In our tests on oxides, the gap in r²SCAN with a U missed measured ones by 0.5 eV on average, and was about as often too wide as too narrow.", "r²SCAN+U can choose the wrong magnetic order, or give one to a crystal that really has none."], "values": {"filled_shells": {"Cr 3d": {"electrons_per_atom": 4.0, "centre_eV": -2.41, "lower_mark_eV": -5.8, "upper_mark_eV": -0.3}, "W 5d": {"electrons_per_atom": 2.9, "centre_eV": -5.42, "lower_mark_eV": -6.8, "upper_mark_eV": -2.5}, "O 2p": {"electrons_per_atom": 4.9, "centre_eV": -3.77, "lower_mark_eV": -6.3, "upper_mark_eV": -1.4}}, "shares_within_0.3_eV_of_the_valence_band_top_percent": {"Cr 3d": 52, "O 2p": 42, "W 5d": 3, "the rest": 3}, "shares_within_0.3_eV_of_the_conduction_band_bottom_percent": {"W 5d": 54, "Cr 3d": 29, "O 2p": 11, "the rest": 6}, "shares_of_the_highest_filled_state_percent": {"Cr 3d": 50, "O 2p": 45, "W 5d": 3, "the rest": 3}, "shares_of_the_lowest_empty_state_percent": {"W 5d": 55, "Cr 3d": 34, "O 2p": 6, "the rest": 5}}, "structure": {"cell": {"a": 4.587, "c": 8.892}, "sites": [["Cr", "4e", 0, 0, 0.3351], ["W", "2a", 0, 0, 0], ["O", "4f", 0.2989, 0.2989, 0], ["O", "8j", 0.3048, 0.3048, 0.3396]], "relaxed_in": "r²SCAN+U (U = 1 eV on Cr and 3 eV on W)", "starting_structure": "a measured one from the Crystallography Open Database"}, "ground_state": {"method": "r²SCAN+U", "program": "our DFT code", "energy_above_hull_meV_per_atom": 0, "magnetic_order": "antiferromagnetic"}, "run_times": {"this_property": ["Our DFT code, r²SCAN+U single point with density of states (18 atoms, 108 k-points, 1,008-point k-mesh for the density of states, spin-polarised): 49 s on 16 vCPUs (AMD EPYC)."]}}